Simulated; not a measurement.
{"formula": "RuSbS", "space_group": "P2_1/c", "property": "large polarons", "method": {"name": "r²SCAN, by Fröhlich's model and Feynman's solution of it, from the band masses, the Born charges and the vibrations at Γ", "program": "dft", "known_error": "In our tests on six simple semiconductors and halides, the electrons' coupling lay within 20% of the value that follows from measurements in five (listed by Devreese, arXiv:cond-mat/0004497) and was half of it in CuCl (whose measured phonon we took from memory), and holes, edges of d or f bands and compounds of Pb, Bi or Po weren't tested."}, "notes": ["Spin–orbit coupling is left out. Where the edge is made of the p, d or f levels of Sb, it can change a mass severalfold, and the other values change with the mass.", "Masses are in electron masses, at the polar phonons' energy from each band edge, and α is the Fröhlich coupling. The model leaves out short-range forces, which can trap a carrier whatever its α.", "Here k is in the reciprocal vectors of the cell that is given."], "caution": "Some of these results are doubtful; see the notes after them.", "values": {"electron_frohlich_coupling": 0.463, "electron_polaron_binding_meV": 15, "electron_polaron_mass_m_e": 1.7, "hole_frohlich_coupling": 0.295, "hole_polaron_binding_meV": 9.9, "hole_polaron_mass_m_e": 0.69, "mean_longitudinal_polar_phonon_meV": 33}, "structure": {"cell": {"a": 6.221, "b": 6.158, "c": 6.232, "beta": 111.59}, "sites": [["Ru", "4e", 0.204, 0.0124, 0.1974], ["Sb", "4e", 0.3506, 0.6287, 0.1291], ["S", "4e", 0.1471, 0.1321, 0.8204]], "relaxed_in": "r²SCAN", "starting_structure": "a calculated one from the Materials Project"}, "ground_state": {"method": "r²SCAN", "program": "dft", "energy_above_hull_meV_per_atom": 0, "magnetic_order": "none"}, "notes_on_the_results": {"notes": ["ε∞ is 18.29 and ε₀ is 26.8, and 1/ε∞ − 1/ε₀, as a mean over directions, is 0.0173. The longitudinal polar modes that screen most lie between 26 and 50 meV.", "Electrons, at Γ: the conductivity mass is 1.6, and α uses ⟨√m⟩² = 1.7. Summed over the polar modes, α is 0.46, and with a mean phonon of 33 meV the length √(ħ/2mω) is 8.1 Å. The polaron is bound by 15.5 meV, and its mass is 1.7. With the band's anisotropy, the coupling is taken to add to the polaron's mass as α = 0.54 would in a round band. By direction and band, the masses run from about 0.80 to 3.4 or more, so one mass stands for them only roughly. Another valley at a point near k = (0.58, 0.5, −0.41), 0.13 eV further from the gap, is left out.", "Holes, at the zone-boundary point k = (0.5, 0, 0): the conductivity mass is 0.66, and α uses ⟨√m⟩² = 0.70. Summed over the polar modes, α is 0.30, and with a mean phonon of 34 meV the length √(ħ/2mω) is 12.8 Å. The polaron is bound by 9.9 meV, and its mass is 0.69. By direction and band, the masses run from about 0.43 to 1.4 or more, so one mass stands for them only roughly. Another valley at a point near k = (0.43, 0.5, −0.53), 0.07 eV further from the gap, is left out.", "With so narrow a calculated gap, ε∞ and a light band's mass can be far off, and the polarons' values with them.", "The remaining notes are on the crystal's structure and ground state.", "Without spin–orbit coupling, a narrow gap in r²SCAN of a compound of Sb, Te, Hg or Tl can be too wide as well as too narrow."]}, "run_times": {"this_property": ["r²SCAN DFPT Γ-point phonons, permittivity and Born charges with their ground state (12 atoms, 5×5×5 k-mesh, 5×5×5 k-mesh for the density and further k-points of its own for the field's response): 84 s on 16 vCPUs (AMD EPYC).", "r²SCAN single point with band energies, 2 runs (12 atoms, 40 k-points, bands at 105 k-points): 7 to 11 s each on 16 vCPUs (AMD EPYC).", "r²SCAN single point with band energies, 5 runs (12 atoms, 40 k-points): from 8 s (bands at 1 k-point) to 13 s (bands at 45 k-points) on 4 vCPUs (AMD EPYC), summing to 54 s.", "Together these used 31 vCPU-minutes."]}}